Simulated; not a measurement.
{"formula": "Rb2NiIO6", "space_group": "C2/m", "property": "effective masses", "method": {"name": "r²SCAN without spin–orbit coupling or phonons, as the bare bands' conductivity masses, averaged over each edge's carriers at 300 K", "program": "The DFT code and BoltzTraP2 26.3.1"}, "notes": ["A carrier's mass is the harmonic mean over directions.", "The distance to the next band is the least at one k-point, among the states within 0.1 eV of the edge.", "The moments are held in their order, which a real crystal may have lost at 300 K. Another order, even of nearly the same energy, can halve or double a heavy mass.", "Values are capped at 50 mₑ. A heavier mass is only rough, and the interpolation's noise can make it far too light.", "The remaining notes are on the crystal's structure and ground state.", "r²SCAN can choose the wrong magnetic order, or give one to a crystal that really has none."], "caution": "Some of these results are doubtful; see the notes after them.", "structure": {"cell": {"a": 10.738, "b": 6.043, "c": 5.151, "beta": 94.1}, "sites": [["Rb", "4i", 0.3299, 0, 0.7939], ["Ni", "2a", 0, 0, 0], ["I", "2c", 0, 0, 0.5], ["O", "4i", 0.1446, 0, 0.3202], ["O", "8j", 0.0611, 0.2062, 0.7606]], "relaxed_in": "r²SCAN", "starting_structure": "a calculated one from the Alexandria database"}, "values": {"electron_mass_mₑ": 8.4, "electron_masses_by_direction_mₑ": {"along b": 4.0, "along c": 9.4, "normal to the bc plane": "over 50"}, "electron_density_of_states_mass_mₑ": 10, "effective_density_of_conduction_states_at_300_K_per_cm3": 8.1e+20, "distance_to_the_next_conduction_band_of_its_spin_eV": 0.81, "hole_mass_mₑ": "over 50", "hole_masses_by_direction_mₑ": {"along a": 28, "along b": 49, "normal to the ab plane": "over 50"}, "hole_density_of_states_mass_mₑ": 22, "effective_density_of_valence_states_at_300_K_per_cm3": 2.6e+21, "distance_to_the_next_valence_band_of_its_spin_eV": 0.45}, "ground_state": {"method": "r²SCAN", "program": "dft", "energy_above_hull_meV_per_atom": 69, "magnetic_order": "antiferromagnetic"}, "notes_on_the_results": {"notes": ["Electrons: 3.99 mₑ along b, 9.44 along c and 2300 normal to the bc plane, with a harmonic mean of 8.40. Their density-of-states mass, with all bands and valleys, is 10.1 mₑ. At the edge's own wavevector, the next band of its spin lies 0.92 eV higher. Among the states within 0.1 eV of the edge, that vertical distance falls to about 0.81 eV.", "Holes: 27.6 mₑ along a, 49.1 along b and 910 normal to the ab plane, with a harmonic mean of 52. Their density-of-states mass, with all bands and valleys, is 22.2 mₑ. At the edge's own wavevector, the next band of its spin lies 0.53 eV lower. Among the states within 0.1 eV of the edge, that vertical distance falls to about 0.45 eV.", "The gap of these bands, 1.18 eV, is well under HSE06's, 2.72, but HSE06 can overstate the gaps of such compounds, so either may be the nearer.", "The magnetic cell is twice as large as the crystal's primitive cell. That folds the bands, so the next band can be the same one, brought from another wavevector.", "The remaining notes are on the crystal's structure and ground state.", "The crystal's relaxation began in space group P-3m1 with 10 atoms in the primitive cell, and didn't keep that symmetry.", "Without a U, the gap in r²SCAN of a compound with moments on an open d shell can be several times too narrow."], "on_the_method": {"known_error": "We have no test on magnets or on bands as narrow as its electrons' and holes', whose masses depend strongly on the functional, and whose real carriers often hop as small polarons."}}, "run_times": {"this_property": ["r²SCAN single point with band energies, 5 runs (20 atoms, 120 k-points, spin-polarised): from 10 s (bands at 2 k-points) to 1.7 min (bands at 320 k-points) on 16 vCPUs, summing to 4.3 min.", "BoltzTraP2, band interpolation and Boltzmann transport (20 atoms, 6 bands, 239 irreducible k-points): 3 s on 4 vCPUs (AMD EPYC).", "Together these used 70 vCPU-minutes."]}}